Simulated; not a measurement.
{"material": "amorphous Hf₀.₆P₀.₄O₁.₆N₀.₄ on 4H-SiC", "family": "amorphous insulators on GaN and silicon carbide", "design": {"channel": "4H-SiC", "host": "Hf", "guest": "P", "share": 0.4, "nitrogen": 0.2}, "what": "one periodic stack of amorphous Hf₀.₆P₀.₄O₁.₆N₀.₄ and 4H-SiC(0001), with two interfaces", "formula": "Hf21C120H24N16O65P14Si120", "method": "Quenched from the melt with the learned potential PET-MAD, and partly relaxed in r²SCAN with the channel's inner planes held. The barriers use this stack's line-up, HSE06 edges for the channel, and dielectric-dependent PBE0 edges for the vibrating glass. The channel is two mirrored halves, whose backs are capped with hydrogen and face each other across a gap.", "check_against_measurements": {"summary": "Barriers for holes were compared with 18 photoemission values from three groups, mostly of simple oxides on GaN. A change of insulator within one group's values was 0.63 eV off, against 1.03 eV for predicting no change, but among the metal oxides alone it was hardly better than predicting no change. Barriers for electrons failed the same check (1.6 eV off, no better than no change), and oxynitrides, the interface's own dipole and the other properties are unchecked.", "properties": {"barrier for holes": {"bar": "missed, with an error in a change of 0.63 eV, where 0.5 was allowed and predicting no change gives 1.03", "least_change_taken_as_resolved": "0.65 eV"}}, "failed": {"barrier for electrons": "an error in a change of 1.63 eV, against a bar of 0.50 and 1.60 for predicting no change"}}, "known_limit": "Against 12 measured cases on GaN and SiC, ten of this method's conduction edges were within about 0.8 eV, as often high as low. MgO's was about 3 eV too low, and that of an oxide of Al and Ti 1.5 eV too high. So a change in the barrier for electrons between insulators was no better than predicting none.", "caveats": ["By our own rule, a cell is partly crystallised if its cations' strongest Bragg peak is over half a perfect crystal's. Glassy ones have 0.15 to 0.4 of it, and some lie between.", "The hybrid's gaps of these glasses can miss those of real films by about 2 eV either way. Silica's is 9.9 eV against a measured 8.9 (Afanas'ev and Stesmans, 2000), and MgO's barriers on GaN are 2.3 eV for holes and 0.1 for electrons, against a measured 1.2 and 2.8 (Supardan and colleagues, 2019)."], "against_photoemission": "This very pair wasn't compared. In the check's HfO₂ on 4H-SiC, the insulator's conduction edge over the channel's valence edge is 0.23 eV above one group's measured value, and the barrier for holes is 0.57 eV above one group's measured value. Nitrogen moves the valence edge, and this design may miss by another amount.", "quench_ps": 13.8, "partly_crystallised": false, "strongest_bragg_peak_of_the_cations": 0.236, "barriers_ev": {"electrons": 0.801, "holes": 2.293}, "r2scan_gap_at_one_k_point_ev": 2.098, "largest_force_left_ev_angstrom": 0.121, "structure_from_learned_potential": {"lattice_angstrom": [[9.228, 5.328, 0.0], [-9.228, 5.328, 0.0], [0.0, 0.0, 45.241]], "sites_fractional": [["Si", 0.0018, 0.5038, 0.607], ["Si", 0.1751, 0.8352, 0.608], ["Si", 0.0047, 0.0026, 0.607], ["Si", 0.1669, 0.3329, 0.6061], ["Si", 0.3348, 0.6643, 0.6047], ["Si", 0.3375, 0.1738, 0.6055], ["Si", 0.5046, 0.5041, 0.6044], ["Si", 0.6667, 0.8387, 0.6055], ["Si", 0.4974, 0.9993, 0.6047], ["Si", 0.6652, 0.3372, 0.6069], ["Si", 0.836, 0.6692, 0.6045], ["Si", 0.8285, 0.1643, 0.6065], ["C", 0.1686, 0.6677, 0.5917], ["C", 0.3343, 0.0035, 0.5921], ["C", 0.1678, 0.1677, 0.5914], ["C", 0.3349, 0.4982, 0.5915], ["C", 0.5002, 0.8339, 0.591], ["C", 0.5026, 0.3374, 0.5909], ["C", 0.67, 0.6734, 0.5916], ["C", 0.8356, 0.0019, 0.5925], ["C", 0.6653, 0.169, 0.5926], ["C", 0.8339, 0.501, 0.5921], ["C", 0.005, 0.8348, 0.5936], ["C", 0.9975, 0.3325, 0.5935], ["Si", 0.1667, 0.6671, 0.5503], ["Si", 0.3332, 0.0003, 0.5503], ["Si", 0.1668, 0.1669, 0.5502], ["Si", 0.3334, 0.499, 0.55], ["Si", 0.4999, 0.8333, 0.5497], ["Si", 0.5003, 0.3338, 0.5498], ["Si", 0.6672, 0.6682, 0.5498], ["Si", 0.834, 0.0005, 0.5504], ["Si", 0.6665, 0.1676, 0.5504], ["Si", 0.8335, 0.4999, 0.5503], ["Si", 0.0014, 0.8336, 0.5508], ["Si", 0.9991, 0.3329, 0.5508], ["C", 0.1667, 0.5, 0.5363], ["C", 0.3333, 0.8333, 0.5363], ["C", 0.1667, 1.0, 0.5363], ["C", 0.3333, 0.3333, 0.5363], ["C", 0.5, 0.6667, 0.5363], ["C", 0.5, 0.1667, 0.5363], ["C", 0.6667, 0.5, 0.5363], ["C", 0.8333, 0.8333, 0.5363], ["C", 0.6667, 1.0, 0.5363], ["C", 0.8333, 0.3333, 0.5363], ["C", 0.0, 0.6667, 0.5363], ["C", 0.0, 0.1667, 0.5363], ["Si", 0.1667, 0.5, 0.4944], ["Si", 0.3333, 0.8333, 0.4944], ["Si", 0.1667, 1.0, 0.4944], ["Si", 0.3333, 0.3333, 0.4944], ["Si", 0.5, 0.6667, 0.4944], ["Si", 0.5, 0.1667, 0.4944], ["Si", 0.6667, 0.5, 0.4944], ["Si", 0.8333, 0.8333, 0.4944], ["Si", 0.6667, 1.0, 0.4944], ["Si", 0.8333, 0.3333, 0.4944], ["Si", 0.0, 0.6667, 0.4944], ["Si", 0.0, 0.1667, 0.4944], ["C", 0.1667, 0.6667, 0.4805], ["C", 0.3333, 0.0, 0.4805], ["C", 0.1667, 0.1667, 0.4805], ["C", 0.3333, 0.5, 0.4805], ["C", 0.5, 0.8333, 0.4805], ["C", 0.5, 0.3333, 0.4805], ["C", 0.6667, 0.6667, 0.4805], ["C", 0.8333, 0.0, 0.4805], ["C", 0.6667, 0.1667, 0.4805], ["C", 0.8333, 0.5, 0.4805], ["C", 0.0, 0.8333, 0.4805], ["C", 0.0, 0.3333, 0.4805], ["Si", 0.1667, 0.6667, 0.4388], ["Si", 0.3333, 0.0, 0.4388], ["Si", 0.1667, 0.1667, 0.4388], ["Si", 0.3333, 0.5, 0.4388], ["Si", 0.5, 0.8333, 0.4388], ["Si", 0.5, 0.3333, 0.4388], ["Si", 0.6667, 0.6667, 0.4388], ["Si", 0.8333, 0.0, 0.4388], ["Si", 0.6667, 0.1667, 0.4388], ["Si", 0.8333, 0.5, 0.4388], ["Si", 0.0, 0.8333, 0.4388], ["Si", 0.0, 0.3333, 0.4388], ["C", 1.0, 0.5, 0.425], ["C", 0.1667, 0.8333, 0.425], ["C", 0.0, 0.0, 0.425], ["C", 0.1667, 0.3333, 0.425], ["C", 0.3333, 0.6667, 0.425], ["C", 0.3333, 0.1667, 0.425], ["C", 0.5, 0.5, 0.425], ["C", 0.6667, 0.8333, 0.425], ["C", 0.5, 1.0, 0.425], ["C", 0.6667, 0.3333, 0.425], ["C", 0.8333, 0.6667, 0.425], ["C", 0.8333, 0.1667, 0.425], ["Si", 1.0, 0.5, 0.3831], ["Si", 0.1667, 0.8333, 0.3831], ["Si", 0.0, 0.0, 0.3831], ["Si", 0.1667, 0.3333, 0.3831], ["Si", 0.3333, 0.6667, 0.3831], ["Si", 0.3333, 0.1667, 0.3831], ["Si", 0.5, 0.5, 0.3831], ["Si", 0.6667, 0.8333, 0.3831], ["Si", 0.5, 1.0, 0.3831], ["Si", 0.6667, 0.3333, 0.3831], ["Si", 0.8333, 0.6667, 0.3831], ["Si", 0.8333, 0.1667, 0.3831], ["C", 0.1667, 0.6667, 0.3692], ["C", 0.3333, 0.0, 0.3692], ["C", 0.1667, 0.1667, 0.3692], ["C", 0.3333, 0.5, 0.3692], ["C", 0.5, 0.8333, 0.3692], ["C", 0.5, 0.3333, 0.3692], ["C", 0.6667, 0.6667, 0.3692], ["C", 0.8333, 0.0, 0.3692], ["C", 0.6667, 0.1667, 0.3692], ["C", 0.8333, 0.5, 0.3692], ["C", 0.0, 0.8333, 0.3692], ["C", 0.0, 0.3333, 0.3692], ["H", 0.1667, 0.6667, 0.3455], ["H", 0.3333, 0.0, 0.3455], ["H", 0.1667, 0.1667, 0.3455], ["H", 0.3333, 0.5, 0.3455], ["H", 0.5, 0.8333, 0.3455], ["H", 0.5, 0.3333, 0.3455], ["H", 0.6667, 0.6667, 0.3455], ["H", 0.8333, 0.0, 0.3455], ["H", 0.6667, 0.1667, 0.3455], ["H", 0.8333, 0.5, 0.3455], ["H", 0.0, 0.8333, 0.3455], ["H", 0.0, 0.3333, 0.3455], ["Si", 0.999, 0.4998, 0.9998], ["Si", 0.1649, 0.8319, 0.0018], ["Si", 0.9962, 0.9963, 0.9981], ["Si", 0.1628, 0.3341, 0.9982], ["Si", 0.3318, 0.6708, 0.9994], ["Si", 0.3317, 0.1641, 0.9991], ["Si", 0.4943, 0.4988, 0.9985], ["Si", 0.6615, 0.8346, 0.9995], ["Si", 0.4973, 0.0023, 0.0022], ["Si", 0.6661, 0.3324, 0.9994], ["Si", 0.8293, 0.6691, 0.9991], ["Si", 0.8352, 0.1698, 0.9988], ["C", 0.1645, 0.6654, 0.0146], ["C", 0.3309, 0.0014, 0.0154], ["C", 0.1645, 0.1658, 0.012], ["C", 0.33, 0.5005, 0.0129], ["C", 0.4976, 0.8352, 0.015], ["C", 0.4976, 0.3329, 0.0129], ["C", 0.6609, 0.6655, 0.0135], ["C", 0.8329, 0.0006, 0.013], ["C", 0.6678, 0.168, 0.0143], ["C", 0.8314, 0.5015, 0.0129], ["C", 0.9969, 0.8331, 0.0143], ["C", 0.9994, 0.334, 0.0145], ["Si", 0.1663, 0.666, 0.0557], ["Si", 0.3329, 0.0006, 0.0562], ["Si", 0.166, 0.1663, 0.0546], ["Si", 0.3327, 0.5001, 0.0549], ["Si", 0.4997, 0.8334, 0.0558], ["Si", 0.4995, 0.3334, 0.055], ["Si", 0.6652, 0.6661, 0.0551], ["Si", 0.8336, 0.0003, 0.0549], ["Si", 0.6676, 0.1672, 0.0556], ["Si", 0.833, 0.5003, 0.055], ["Si", 0.999, 0.8334, 0.0555], ["Si", 0.0001, 0.3334, 0.0554], ["C", 0.1667, 0.5, 0.0694], ["C", 0.3333, 0.8333, 0.0694], ["C", 0.1667, 1.0, 0.0694], ["C", 0.3333, 0.3333, 0.0694], ["C", 0.5, 0.6667, 0.0694], ["C", 0.5, 0.1667, 0.0694], ["C", 0.6667, 0.5, 0.0694], ["C", 0.8333, 0.8333, 0.0694], ["C", 0.6667, 1.0, 0.0694], ["C", 0.8333, 0.3333, 0.0694], ["C", 0.0, 0.6667, 0.0694], ["C", 0.0, 0.1667, 0.0694], ["Si", 0.1667, 0.5, 0.1113], ["Si", 0.3333, 0.8333, 0.1113], ["Si", 0.1667, 1.0, 0.1113], ["Si", 0.3333, 0.3333, 0.1113], ["Si", 0.5, 0.6667, 0.1113], ["Si", 0.5, 0.1667, 0.1113], ["Si", 0.6667, 0.5, 0.1113], ["Si", 0.8333, 0.8333, 0.1113], ["Si", 0.6667, 1.0, 0.1113], ["Si", 0.8333, 0.3333, 0.1113], ["Si", 0.0, 0.6667, 0.1113], ["Si", 0.0, 0.1667, 0.1113], ["C", 0.1667, 0.6667, 0.1252], ["C", 0.3333, 0.0, 0.1252], ["C", 0.1667, 0.1667, 0.1252], ["C", 0.3333, 0.5, 0.1252], ["C", 0.5, 0.8333, 0.1252], ["C", 0.5, 0.3333, 0.1252], ["C", 0.6667, 0.6667, 0.1252], ["C", 0.8333, 0.0, 0.1252], ["C", 0.6667, 0.1667, 0.1252], ["C", 0.8333, 0.5, 0.1252], ["C", 0.0, 0.8333, 0.1252], ["C", 0.0, 0.3333, 0.1252], ["Si", 0.1667, 0.6667, 0.167], ["Si", 0.3333, 0.0, 0.167], ["Si", 0.1667, 0.1667, 0.167], ["Si", 0.3333, 0.5, 0.167], ["Si", 0.5, 0.8333, 0.167], ["Si", 0.5, 0.3333, 0.167], ["Si", 0.6667, 0.6667, 0.167], ["Si", 0.8333, 0.0, 0.167], ["Si", 0.6667, 0.1667, 0.167], ["Si", 0.8333, 0.5, 0.167], ["Si", 0.0, 0.8333, 0.167], ["Si", 0.0, 0.3333, 0.167], ["C", 1.0, 0.5, 0.1808], ["C", 0.1667, 0.8333, 0.1808], ["C", 0.0, 0.0, 0.1808], ["C", 0.1667, 0.3333, 0.1808], ["C", 0.3333, 0.6667, 0.1808], ["C", 0.3333, 0.1667, 0.1808], ["C", 0.5, 0.5, 0.1808], ["C", 0.6667, 0.8333, 0.1808], ["C", 0.5, 1.0, 0.1808], ["C", 0.6667, 0.3333, 0.1808], ["C", 0.8333, 0.6667, 0.1808], ["C", 0.8333, 0.1667, 0.1808], ["Si", 1.0, 0.5, 0.2226], ["Si", 0.1667, 0.8333, 0.2226], ["Si", 0.0, 0.0, 0.2226], ["Si", 0.1667, 0.3333, 0.2226], ["Si", 0.3333, 0.6667, 0.2226], ["Si", 0.3333, 0.1667, 0.2226], ["Si", 0.5, 0.5, 0.2226], ["Si", 0.6667, 0.8333, 0.2226], ["Si", 0.5, 1.0, 0.2226], ["Si", 0.6667, 0.3333, 0.2226], ["Si", 0.8333, 0.6667, 0.2226], ["Si", 0.8333, 0.1667, 0.2226], ["C", 0.1667, 0.6667, 0.2366], ["C", 0.3333, 0.0, 0.2366], ["C", 0.1667, 0.1667, 0.2366], ["C", 0.3333, 0.5, 0.2366], ["C", 0.5, 0.8333, 0.2366], ["C", 0.5, 0.3333, 0.2366], ["C", 0.6667, 0.6667, 0.2366], ["C", 0.8333, 0.0, 0.2366], ["C", 0.6667, 0.1667, 0.2366], ["C", 0.8333, 0.5, 0.2366], ["C", 0.0, 0.8333, 0.2366], ["C", 0.0, 0.3333, 0.2366], ["H", 0.1667, 0.6667, 0.2602], ["H", 0.3333, 0.0, 0.2602], ["H", 0.1667, 0.1667, 0.2602], ["H", 0.3333, 0.5, 0.2602], ["H", 0.5, 0.8333, 0.2602], ["H", 0.5, 0.3333, 0.2602], ["H", 0.6667, 0.6667, 0.2602], ["H", 0.8333, 0.0, 0.2602], ["H", 0.6667, 0.1667, 0.2602], ["H", 0.8333, 0.5, 0.2602], ["H", 0.0, 0.8333, 0.2602], ["H", 0.0, 0.3333, 0.2602], ["O", 0.1653, 0.3269, 0.642], ["O", 0.3454, 0.1914, 0.6412], ["O", 0.844, 0.2488, 0.9034], ["Hf", 0.5104, 0.1778, 0.9349], ["N", 0.2153, 0.8635, 0.8558], ["O", 0.8196, 0.6849, 0.9639], ["O", 0.3599, 0.3217, 0.6946], ["O", 0.1498, 0.0683, 0.8959], ["Hf", 0.92, 0.1109, 0.816], ["O", 0.7762, 0.6294, 0.7941], ["P", 0.2677, 0.3666, 0.8774], ["N", 0.6268, 0.6138, 0.917], ["Hf", 0.7827, 0.807, 0.9353], ["O", 0.9946, 0.9805, 0.9614], ["Hf", 0.1723, 0.1776, 0.6667], ["O", 0.0003, 0.4919, 0.9641], ["Hf", 0.173, 0.7341, 0.8957], ["O", 0.4387, 0.949, 0.8], ["O", 0.3326, 0.1488, 0.9623], ["P", 0.1377, 0.7332, 0.8334], ["O", 0.3398, 0.6486, 0.64], ["N", 0.4947, 0.8305, 0.7546], ["O", 0.6036, 0.0645, 0.9191], ["O", 0.665, 0.5142, 0.687], ["N", 0.5975, 0.5111, 0.8552], ["O", 0.3409, 0.6927, 0.9641], ["Hf", 0.6161, 0.1441, 0.8189], ["O", 0.1317, 0.2802, 0.811], ["N", 0.3387, 0.8117, 0.691], ["N", 0.3321, 0.9819, 0.9121], ["O", 0.8958, 0.0189, 0.9028], ["O", 0.8545, 0.7128, 0.7446], ["P", 0.6489, 0.4095, 0.8683], ["Hf", 0.9808, 0.8371, 0.7788], ["Hf", 0.2332, 0.3776, 0.7222], ["O", 0.6726, 0.9826, 0.8022], ["O", 0.0958, 0.9721, 0.7434], ["O", 0.6222, 0.2319, 0.7781], ["Hf", 0.3594, 0.0666, 0.8698], ["O", 0.644, 0.9964, 0.6896], ["P", 0.6492, 0.9935, 0.6566], ["O", 0.1963, 0.0326, 0.7921], ["O", 0.6612, 0.8633, 0.6427], ["O", 0.4174, 0.4577, 0.8073], ["Hf", 0.5143, 0.2763, 0.6856], ["P", 0.6737, 0.317, 0.7489], ["O", 0.0439, 0.3081, 0.7496], ["Hf", 0.5143, 0.6534, 0.8843], ["O", 0.8532, 0.3887, 0.7501], ["P", 0.2412, 0.071, 0.7583], ["O", 0.6392, 0.7761, 0.8502], ["N", 0.3719, 0.4392, 0.9049], ["Hf", 0.192, 0.6199, 0.6687], ["Hf", 0.6128, 0.638, 0.8183], ["O", 0.4718, 0.4873, 0.9625], ["N", 0.658, 0.3622, 0.6447], ["Hf", 0.9086, 0.3981, 0.8723], ["O", 0.6369, 0.8516, 0.9055], ["Hf", 0.0037, 0.3476, 0.9375], ["P", 0.6775, 0.5181, 0.654], ["O", 0.488, 0.0082, 0.9664], ["P", 0.7127, 0.6031, 0.7603], ["O", 0.3209, 0.5456, 0.7623], ["P", 0.5176, 0.8703, 0.7903], ["Hf", 0.3122, 0.2456, 0.8112], ["N", 0.6038, 0.6632, 0.7662], ["N", 0.6101, 0.2192, 0.7204], ["O", 0.7149, 0.3474, 0.844], ["O", 0.6535, 0.3151, 0.9638], ["O", 0.3, 0.4992, 0.857], ["O", 0.3654, 0.7273, 0.9019], ["N", 0.6402, 0.4447, 0.7493], ["O", 0.0136, 0.5161, 0.6426], ["O", 0.1656, 0.4846, 0.6994], ["Hf", 0.1566, 0.9614, 0.9364], ["O", 0.9955, 0.0508, 0.8521], ["O", 0.4695, 0.7231, 0.8062], ["O", 0.0589, 0.5123, 0.9044], ["O", 0.7824, 0.4735, 0.8894], ["O", 0.1697, 0.8367, 0.9666], ["O", 0.0571, 0.7499, 0.8076], ["O", 0.2378, 0.68, 0.8226], ["O", 0.2994, 0.2362, 0.7594], ["O", 0.4394, 0.1729, 0.8271], ["O", 0.0337, 0.7828, 0.9139], ["O", 0.1525, 0.3343, 0.9623], ["O", 0.8199, 0.1774, 0.847], ["O", 0.0917, 0.1927, 0.7034], ["Hf", 0.2534, 0.5159, 0.8059], ["P", 0.9596, 0.3562, 0.7684], ["N", 0.0976, 0.2768, 0.887], ["O", 0.8514, 0.1886, 0.9633], ["O", 0.0323, 0.6081, 0.8547], ["O", 0.5406, 0.5237, 0.6405], ["O", 0.0621, 0.4885, 0.7869], ["P", 0.4742, 0.6649, 0.748], ["Hf", 0.7076, 0.0479, 0.8855], ["Hf", 0.4888, 0.8521, 0.9379], ["O", 0.4516, 0.6088, 0.717], ["O", 0.017, 0.0125, 0.6427], ["O", 0.5341, 0.2694, 0.8866], ["O", 0.5408, 0.0404, 0.8601], ["N", 0.501, 0.9864, 0.6432], ["N", 0.3763, 0.0579, 0.6863], ["Hf", 0.4717, 0.9837, 0.7199], ["O", 0.7867, 0.1312, 0.6432], ["N", 0.6543, 0.8413, 0.9623], ["O", 0.2976, 0.2611, 0.8574], ["O", 0.8923, 0.9359, 0.7963], ["P", 0.3427, 0.9228, 0.666], ["P", 0.0351, 0.103, 0.8843], ["P", 0.5047, 0.4523, 0.9289], ["O", 0.8634, 0.2369, 0.7906], ["N", 0.2035, 0.8344, 0.6452], ["O", 0.3494, 0.0255, 0.7494], ["O", 0.8155, 0.6541, 0.6414]]}, "structure_after_r2scan": {"lattice_angstrom": [[9.228, 5.328, 0.0], [-9.228, 5.328, 0.0], [0.0, 0.0, 45.241]], "sites_fractional": [["Si", 0.0025, 0.504, 0.6068], ["Si", 0.1763, 0.836, 0.6079], ["Si", 0.0044, 0.0024, 0.6067], ["Si", 0.168, 0.3328, 0.6059], ["Si", 0.3353, 0.6639, 0.6044], ["Si", 0.337, 0.1722, 0.6052], ["Si", 0.5046, 0.5033, 0.6043], ["Si", 0.6675, 0.8372, 0.6048], ["Si", 0.4986, 0.9982, 0.6043], ["Si", 0.6654, 0.3363, 0.6071], ["Si", 0.8362, 0.6687, 0.6043], ["Si", 0.8296, 0.1638, 0.606], ["C", 0.1693, 0.668, 0.5917], ["C", 0.3356, 0.0033, 0.592], ["C", 0.1679, 0.1674, 0.5913], ["C", 0.3355, 0.4981, 0.5915], ["C", 0.5007, 0.8329, 0.5908], ["C", 0.5027, 0.3365, 0.591], ["C", 0.6701, 0.6723, 0.5914], ["C", 0.8361, 0.0014, 0.5922], ["C", 0.6663, 0.1687, 0.5926], ["C", 0.8344, 0.5006, 0.5921], ["C", 0.0052, 0.8346, 0.5937], ["C", 0.9984, 0.3327, 0.5936], ["Si", 0.1668, 0.6671, 0.5503], ["Si", 0.3334, 0.0002, 0.5502], ["Si", 0.1668, 0.1668, 0.5501], ["Si", 0.3336, 0.4989, 0.5499], ["Si", 0.4999, 0.8329, 0.5496], ["Si", 0.5003, 0.3337, 0.5499], ["Si", 0.6671, 0.6681, 0.5497], ["Si", 0.8342, 0.0004, 0.5502], ["Si", 0.6665, 0.1677, 0.5504], ["Si", 0.8335, 0.4996, 0.5504], ["Si", 0.0015, 0.8335, 0.5508], ["Si", 0.9992, 0.3328, 0.5508], ["C", 0.1667, 0.5, 0.5363], ["C", 0.3333, 0.8333, 0.5363], ["C", 0.1667, 1.0, 0.5363], ["C", 0.3333, 0.3333, 0.5363], ["C", 0.5, 0.6667, 0.5363], ["C", 0.5, 0.1667, 0.5363], ["C", 0.6667, 0.5, 0.5363], ["C", 0.8333, 0.8333, 0.5363], ["C", 0.6667, 1.0, 0.5363], ["C", 0.8333, 0.3333, 0.5363], ["C", 0.0, 0.6667, 0.5363], ["C", 0.0, 0.1667, 0.5363], ["Si", 0.1667, 0.5, 0.4944], ["Si", 0.3333, 0.8333, 0.4944], ["Si", 0.1667, 1.0, 0.4944], ["Si", 0.3333, 0.3333, 0.4944], ["Si", 0.5, 0.6667, 0.4944], ["Si", 0.5, 0.1667, 0.4944], ["Si", 0.6667, 0.5, 0.4944], ["Si", 0.8333, 0.8333, 0.4944], ["Si", 0.6667, 1.0, 0.4944], ["Si", 0.8333, 0.3333, 0.4944], ["Si", 0.0, 0.6667, 0.4944], ["Si", 0.0, 0.1667, 0.4944], ["C", 0.1667, 0.6667, 0.4805], ["C", 0.3333, 0.0, 0.4805], ["C", 0.1667, 0.1667, 0.4805], ["C", 0.3333, 0.5, 0.4805], ["C", 0.5, 0.8333, 0.4805], ["C", 0.5, 0.3333, 0.4805], ["C", 0.6667, 0.6667, 0.4805], ["C", 0.8333, 0.0, 0.4805], ["C", 0.6667, 0.1667, 0.4805], ["C", 0.8333, 0.5, 0.4805], ["C", 0.0, 0.8333, 0.4805], ["C", 0.0, 0.3333, 0.4805], ["Si", 0.1667, 0.6667, 0.4388], ["Si", 0.3333, 0.0, 0.4388], ["Si", 0.1667, 0.1667, 0.4388], ["Si", 0.3333, 0.5, 0.4388], ["Si", 0.5, 0.8333, 0.4388], ["Si", 0.5, 0.3333, 0.4388], ["Si", 0.6667, 0.6667, 0.4388], ["Si", 0.8333, 0.0, 0.4388], ["Si", 0.6667, 0.1667, 0.4388], ["Si", 0.8333, 0.5, 0.4388], ["Si", 0.0, 0.8333, 0.4388], ["Si", 0.0, 0.3333, 0.4388], ["C", 1.0, 0.5, 0.425], ["C", 0.1667, 0.8333, 0.425], ["C", 0.0, 0.0, 0.425], ["C", 0.1667, 0.3333, 0.425], ["C", 0.3333, 0.6667, 0.425], ["C", 0.3333, 0.1667, 0.425], ["C", 0.5, 0.5, 0.425], ["C", 0.6667, 0.8333, 0.425], ["C", 0.5, 1.0, 0.425], ["C", 0.6667, 0.3333, 0.425], ["C", 0.8333, 0.6667, 0.425], ["C", 0.8333, 0.1667, 0.425], ["Si", 1.0, 0.5, 0.3831], ["Si", 0.1667, 0.8333, 0.3831], ["Si", 0.0, 0.0, 0.3831], ["Si", 0.1667, 0.3333, 0.3831], ["Si", 0.3333, 0.6667, 0.3831], ["Si", 0.3333, 0.1667, 0.3831], ["Si", 0.5, 0.5, 0.3831], ["Si", 0.6667, 0.8333, 0.3831], ["Si", 0.5, 1.0, 0.3831], ["Si", 0.6667, 0.3333, 0.3831], ["Si", 0.8333, 0.6667, 0.3831], ["Si", 0.8333, 0.1667, 0.3831], ["C", 0.1667, 0.6667, 0.3692], ["C", 0.3333, 0.0, 0.3692], ["C", 0.1667, 0.1667, 0.3692], ["C", 0.3333, 0.5, 0.3692], ["C", 0.5, 0.8333, 0.3692], ["C", 0.5, 0.3333, 0.3692], ["C", 0.6667, 0.6667, 0.3692], ["C", 0.8333, 0.0, 0.3692], ["C", 0.6667, 0.1667, 0.3692], ["C", 0.8333, 0.5, 0.3692], ["C", 0.0, 0.8333, 0.3692], ["C", 0.0, 0.3333, 0.3692], ["H", 0.1667, 0.6667, 0.3455], ["H", 0.3333, 0.0, 0.3455], ["H", 0.1667, 0.1667, 0.3455], ["H", 0.3333, 0.5, 0.3455], ["H", 0.5, 0.8333, 0.3455], ["H", 0.5, 0.3333, 0.3455], ["H", 0.6667, 0.6667, 0.3455], ["H", 0.8333, 0.0, 0.3455], ["H", 0.6667, 0.1667, 0.3455], ["H", 0.8333, 0.5, 0.3455], ["H", 0.0, 0.8333, 0.3455], ["H", 0.0, 0.3333, 0.3455], ["Si", 0.9984, 0.4984, 0.0002], ["Si", 0.1649, 0.8292, 0.0022], ["Si", 0.9967, 0.9948, 0.9988], ["Si", 0.1619, 0.3317, 0.9986], ["Si", 0.3323, 0.6678, 0.9998], ["Si", 0.3313, 0.1612, 0.9993], ["Si", 0.4944, 0.495, 0.0016], ["Si", 0.6624, 0.8332, 0.0002], ["Si", 0.4971, 0.9985, 0.003], ["Si", 0.6647, 0.3309, 0.9993], ["Si", 0.8302, 0.6671, 0.9994], ["Si", 0.834, 0.1678, 0.9994], ["C", 0.1651, 0.6633, 0.0144], ["C", 0.3309, 0.9989, 0.0153], ["C", 0.1648, 0.1644, 0.0117], ["C", 0.3299, 0.498, 0.013], ["C", 0.4977, 0.8323, 0.015], ["C", 0.497, 0.3299, 0.0133], ["C", 0.6612, 0.6634, 0.0135], ["C", 0.833, 0.9992, 0.0131], ["C", 0.6666, 0.1664, 0.014], ["C", 0.8305, 0.4994, 0.0127], ["C", 0.9974, 0.8312, 0.0143], ["C", 0.999, 0.3325, 0.0144], ["Si", 0.1665, 0.6657, 0.0558], ["Si", 0.3327, 0.0002, 0.0563], ["Si", 0.166, 0.1659, 0.0548], ["Si", 0.3323, 0.4997, 0.0554], ["Si", 0.4996, 0.833, 0.0561], ["Si", 0.4994, 0.3323, 0.0556], ["Si", 0.6655, 0.6659, 0.0555], ["Si", 0.8337, 0.0002, 0.0552], ["Si", 0.6674, 0.1671, 0.0556], ["Si", 0.8328, 0.4999, 0.0551], ["Si", 0.9992, 0.833, 0.0557], ["Si", 1.0, 0.3331, 0.0556], ["C", 0.1667, 0.5, 0.0694], ["C", 0.3333, 0.8333, 0.0694], ["C", 0.1667, 1.0, 0.0694], ["C", 0.3333, 0.3333, 0.0694], ["C", 0.5, 0.6667, 0.0694], ["C", 0.5, 0.1667, 0.0694], ["C", 0.6667, 0.5, 0.0694], ["C", 0.8333, 0.8333, 0.0694], ["C", 0.6667, 1.0, 0.0694], ["C", 0.8333, 0.3333, 0.0694], ["C", 0.0, 0.6667, 0.0694], ["C", 0.0, 0.1667, 0.0694], ["Si", 0.1667, 0.5, 0.1113], ["Si", 0.3333, 0.8333, 0.1113], ["Si", 0.1667, 1.0, 0.1113], ["Si", 0.3333, 0.3333, 0.1113], ["Si", 0.5, 0.6667, 0.1113], ["Si", 0.5, 0.1667, 0.1113], ["Si", 0.6667, 0.5, 0.1113], ["Si", 0.8333, 0.8333, 0.1113], ["Si", 0.6667, 1.0, 0.1113], ["Si", 0.8333, 0.3333, 0.1113], ["Si", 0.0, 0.6667, 0.1113], ["Si", 0.0, 0.1667, 0.1113], ["C", 0.1667, 0.6667, 0.1252], ["C", 0.3333, 0.0, 0.1252], ["C", 0.1667, 0.1667, 0.1252], ["C", 0.3333, 0.5, 0.1252], ["C", 0.5, 0.8333, 0.1252], ["C", 0.5, 0.3333, 0.1252], ["C", 0.6667, 0.6667, 0.1252], ["C", 0.8333, 0.0, 0.1252], ["C", 0.6667, 0.1667, 0.1252], ["C", 0.8333, 0.5, 0.1252], ["C", 0.0, 0.8333, 0.1252], ["C", 0.0, 0.3333, 0.1252], ["Si", 0.1667, 0.6667, 0.167], ["Si", 0.3333, 0.0, 0.167], ["Si", 0.1667, 0.1667, 0.167], ["Si", 0.3333, 0.5, 0.167], ["Si", 0.5, 0.8333, 0.167], ["Si", 0.5, 0.3333, 0.167], ["Si", 0.6667, 0.6667, 0.167], ["Si", 0.8333, 0.0, 0.167], ["Si", 0.6667, 0.1667, 0.167], ["Si", 0.8333, 0.5, 0.167], ["Si", 0.0, 0.8333, 0.167], ["Si", 0.0, 0.3333, 0.167], ["C", 1.0, 0.5, 0.1808], ["C", 0.1667, 0.8333, 0.1808], ["C", 0.0, 0.0, 0.1808], ["C", 0.1667, 0.3333, 0.1808], ["C", 0.3333, 0.6667, 0.1808], ["C", 0.3333, 0.1667, 0.1808], ["C", 0.5, 0.5, 0.1808], ["C", 0.6667, 0.8333, 0.1808], ["C", 0.5, 1.0, 0.1808], ["C", 0.6667, 0.3333, 0.1808], ["C", 0.8333, 0.6667, 0.1808], ["C", 0.8333, 0.1667, 0.1808], ["Si", 1.0, 0.5, 0.2226], ["Si", 0.1667, 0.8333, 0.2226], ["Si", 0.0, 0.0, 0.2226], ["Si", 0.1667, 0.3333, 0.2226], ["Si", 0.3333, 0.6667, 0.2226], ["Si", 0.3333, 0.1667, 0.2226], ["Si", 0.5, 0.5, 0.2226], ["Si", 0.6667, 0.8333, 0.2226], ["Si", 0.5, 1.0, 0.2226], ["Si", 0.6667, 0.3333, 0.2226], ["Si", 0.8333, 0.6667, 0.2226], ["Si", 0.8333, 0.1667, 0.2226], ["C", 0.1667, 0.6667, 0.2366], ["C", 0.3333, 0.0, 0.2366], ["C", 0.1667, 0.1667, 0.2366], ["C", 0.3333, 0.5, 0.2366], ["C", 0.5, 0.8333, 0.2366], ["C", 0.5, 0.3333, 0.2366], ["C", 0.6667, 0.6667, 0.2366], ["C", 0.8333, 0.0, 0.2366], ["C", 0.6667, 0.1667, 0.2366], ["C", 0.8333, 0.5, 0.2366], ["C", 0.0, 0.8333, 0.2366], ["C", 0.0, 0.3333, 0.2366], ["H", 0.1667, 0.6667, 0.2602], ["H", 0.3333, 0.0, 0.2602], ["H", 0.1667, 0.1667, 0.2602], ["H", 0.3333, 0.5, 0.2602], ["H", 0.5, 0.8333, 0.2602], ["H", 0.5, 0.3333, 0.2602], ["H", 0.6667, 0.6667, 0.2602], ["H", 0.8333, 0.0, 0.2602], ["H", 0.6667, 0.1667, 0.2602], ["H", 0.8333, 0.5, 0.2602], ["H", 0.0, 0.8333, 0.2602], ["H", 0.0, 0.3333, 0.2602], ["O", 0.1698, 0.3278, 0.642], ["O", 0.3415, 0.1843, 0.6409], ["O", 0.8452, 0.2458, 0.9036], ["Hf", 0.5126, 0.1556, 0.9368], ["N", 0.2208, 0.8591, 0.8567], ["O", 0.8212, 0.6852, 0.964], ["O", 0.3686, 0.3203, 0.6952], ["O", 0.1564, 0.0658, 0.8964], ["Hf", 0.9214, 0.1022, 0.8163], ["O", 0.7846, 0.6204, 0.7948], ["P", 0.2679, 0.3587, 0.8771], ["N", 0.6264, 0.6147, 0.9184], ["Hf", 0.796, 0.8178, 0.937], ["O", 0.9949, 0.9784, 0.9615], ["Hf", 0.1744, 0.1757, 0.6656], ["O", 0.9986, 0.4914, 0.9643], ["Hf", 0.1737, 0.7296, 0.8964], ["O", 0.4441, 0.9418, 0.8014], ["O", 0.3349, 0.1438, 0.962], ["P", 0.146, 0.7279, 0.8342], ["O", 0.3388, 0.6482, 0.6399], ["N", 0.5075, 0.8287, 0.7559], ["O", 0.6097, 0.0532, 0.92], ["O", 0.6705, 0.5193, 0.687], ["N", 0.5985, 0.5111, 0.8579], ["O", 0.3466, 0.6824, 0.9639], ["Hf", 0.6149, 0.137, 0.8206], ["O", 0.1382, 0.2706, 0.8118], ["N", 0.3428, 0.8129, 0.6909], ["N", 0.334, 0.9698, 0.913], ["O", 0.904, 0.02, 0.9046], ["O", 0.864, 0.709, 0.7453], ["P", 0.6486, 0.4084, 0.8717], ["Hf", 0.9907, 0.8328, 0.7794], ["Hf", 0.2435, 0.382, 0.7205], ["O", 0.6785, 0.9773, 0.8043], ["O", 0.1064, 0.968, 0.744], ["O", 0.6382, 0.2358, 0.7808], ["Hf", 0.3601, 0.0621, 0.8712], ["O", 0.6502, 0.9913, 0.6891], ["P", 0.6533, 0.9908, 0.6559], ["O", 0.204, 0.0208, 0.7929], ["O", 0.6643, 0.8611, 0.6421], ["O", 0.4256, 0.451, 0.808], ["Hf", 0.5287, 0.2821, 0.6883], ["P", 0.6855, 0.3131, 0.7504], ["O", 0.0644, 0.3192, 0.7492], ["Hf", 0.5207, 0.657, 0.8814], ["O", 0.8656, 0.3886, 0.7514], ["P", 0.2526, 0.0613, 0.7591], ["O", 0.6475, 0.7758, 0.8494], ["N", 0.365, 0.4201, 0.907], ["Hf", 0.1925, 0.6228, 0.668], ["Hf", 0.6218, 0.6321, 0.8177], ["O", 0.4619, 0.457, 0.963], ["N", 0.6592, 0.3621, 0.6452], ["Hf", 0.9078, 0.3968, 0.8732], ["O", 0.6442, 0.846, 0.905], ["Hf", 0.0008, 0.3457, 0.9388], ["P", 0.6771, 0.5179, 0.654], ["O", 0.4891, 0.9968, 0.9667], ["P", 0.7229, 0.5982, 0.7607], ["O", 0.3312, 0.5462, 0.7629], ["P", 0.5255, 0.8657, 0.7915], ["Hf", 0.3161, 0.2381, 0.8106], ["N", 0.6131, 0.6571, 0.7674], ["N", 0.6225, 0.2139, 0.7224], ["O", 0.7071, 0.339, 0.8476], ["O", 0.6452, 0.3143, 0.9632], ["O", 0.3089, 0.4968, 0.8584], ["O", 0.3707, 0.7188, 0.9013], ["N", 0.6502, 0.4402, 0.7494], ["O", 0.0145, 0.5187, 0.6424], ["O", 0.1778, 0.49, 0.6986], ["Hf", 0.1588, 0.9569, 0.9373], ["O", 0.9937, 0.0402, 0.8533], ["O", 0.477, 0.7167, 0.8069], ["O", 0.0604, 0.5076, 0.9049], ["O", 0.787, 0.4771, 0.8912], ["O", 0.1699, 0.8308, 0.9667], ["O", 0.0669, 0.7426, 0.8079], ["O", 0.2462, 0.6729, 0.8244], ["O", 0.3143, 0.2273, 0.7613], ["O", 0.4387, 0.1639, 0.8288], ["O", 0.0353, 0.7809, 0.9139], ["O", 0.1525, 0.3335, 0.9623], ["O", 0.823, 0.1771, 0.8466], ["O", 0.1006, 0.1964, 0.7031], ["Hf", 0.262, 0.5112, 0.8058], ["P", 0.9709, 0.3511, 0.7686], ["N", 0.1002, 0.2718, 0.8862], ["O", 0.8475, 0.1851, 0.9636], ["O", 0.0368, 0.6038, 0.8553], ["O", 0.5404, 0.522, 0.6407], ["O", 0.0655, 0.4762, 0.7897], ["P", 0.4856, 0.6637, 0.7489], ["Hf", 0.7142, 0.0454, 0.8857], ["Hf", 0.4916, 0.8419, 0.9378], ["O", 0.4668, 0.6128, 0.7178], ["O", 0.0161, 0.0136, 0.6425], ["O", 0.534, 0.2737, 0.8922], ["O", 0.5442, 0.0386, 0.8623], ["N", 0.5047, 0.9832, 0.643], ["N", 0.3982, 0.0647, 0.6861], ["Hf", 0.4842, 0.9787, 0.7191], ["O", 0.7889, 0.1296, 0.6429], ["N", 0.659, 0.839, 0.9625], ["O", 0.3061, 0.2591, 0.8584], ["O", 0.8989, 0.9264, 0.7977], ["P", 0.3503, 0.9253, 0.6658], ["P", 0.0397, 0.098, 0.8849], ["P", 0.4851, 0.4911, 0.9306], ["O", 0.8741, 0.2188, 0.7876], ["N", 0.2095, 0.8392, 0.6454], ["O", 0.3585, 0.0141, 0.75], ["O", 0.8141, 0.6532, 0.6412]]}, "definitions": "The barrier for holes is the channel's valence edge less the insulator's, and that for electrons is the insulator's conduction edge less the channel's. By our own rule, the glass's valence edge passes over one filled level for every 20 anions, which in oxides usually puts it 0.2 to 0.7 eV under the highest, and with nitrogen can put it further. Its conduction edge passes over up to as many empty levels that are spread over fewer than ten atoms.", "run_times": ["r²SCAN and HSE06 on the channel's crystal (8 atoms): 8 s on 16 vCPUs (Intel Xeon).", "melt, quench and vibrations of the glass with PET-MAD, 6 runs (105 atoms): 965 to 1,811 s each on 4 vCPUs (AMD EPYC, Intel Xeon).", "r²SCAN relaxation of the glass in the DFT code, 6 runs (105 atoms): 130 to 598 s each on 16 vCPUs (AMD EPYC, Intel Xeon).", "levels of the glass in the DFT code, once with HSE06 and twice with dielectric-dependent PBE0, 6 runs (105 atoms): 402 to 1,200 s each on 16 vCPUs (AMD EPYC, Intel Xeon).", "melt and quench of the insulator on the channel with PET-MAD, 10 runs (284 atoms): 793 to 1,548 s each on 16 vCPUs (AMD EPYC, Intel Xeon).", "r²SCAN relaxation of the stack in the DFT code, 10 runs (380 atoms): 249 to 449 s each on 16 vCPUs (AMD EPYC, Intel Xeon)."]}